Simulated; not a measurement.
{"formula": "Sr6Cu3N5", "space_group": "P4_2mc", "property": "orbital make-up of the electronic states", "method": {"name": "r²SCAN, with Löwdin's projections of the states", "program": "our DFT code", "known_error": "In our tests on 61 crystals, our DFT code and VASP agreed within 0.05 eV on a centre and 1 point on a share nine times in ten, but another choice of orbitals often changes a share by 10 to 60% of itself, and typically moves a centre by 0.1 eV, or by 0.3 for an early metal's d and 0.7 for a metal's p."}, "notes": ["Our DFT code projects the states on free atoms' orbitals, made orthogonal by Löwdin's method, and our own script averages over energy, so counts and shares are approximate.", "A shell's centre is the mean energy of the middle 80% of its filled states, over all its element's atoms, and its marks are the means around their 10% and 90% points. Its count includes its share of the bonds, so a formally empty shell has one too.", "What a shell has below the lowest energy that is counted, as in the 2s bands of N, O and F, is left out, so its count can be short.", "Energies are from the valence-band top, and states are counted down to −12 eV. A shell may have gaps between its marks, so its centre is a mean and needn't be a level. Weight in a distant band can pull a mark far out, and the centre too.", "The shares of the highest filled and the lowest empty state are means over any states that are degenerate with them. Those within 0.3 eV can differ, since a flatter band nearby can outweigh that state.", "The empty d shell of Sr is projected on for the shares, and not for the counts.", "The d shell of Sr is wide enough to take in part of the neighbours' states, so its weight in the filled states can be too high."], "caution": "Some of these results are doubtful; see the notes after them.", "structure": {"cell": {"a": 8.632, "c": 7.325}, "sites": [["Sr", "2a", 0, 0, 0], ["Sr", "2c", 0, 0.5, 0.0213], ["Sr", "8f", 0.2662, 0.3039, 0.7071], ["Cu", "2b", 0.5, 0.5, 0.4689], ["Cu", "4d", 0.3597, 0, 0.9291], ["N", "2c", 0, 0.5, 0.6262], ["N", "4d", 0.2202, 0, 0.7373], ["N", "4e", 0.2877, 0.5, 0.9804]], "relaxed_in": "r²SCAN", "starting_structure": "a measured one from the Crystallography Open Database"}, "values": {"filled_shells": {"Cu 3d": {"electrons_per_atom": 9.5, "centre_eV": -2.82, "lower_mark_eV": -4.0, "upper_mark_eV": -1.1}, "N 2p": {"electrons_per_atom": 4.7, "centre_eV": -2.02, "lower_mark_eV": -4.1, "upper_mark_eV": -0.4}}, "shares_within_0.3_eV_of_the_valence_band_top_percent": {"N 2p": 55, "Cu 3d": 29, "Sr 4d": 13, "the rest": 4}, "shares_within_0.3_eV_of_the_conduction_band_bottom_percent": {"Sr 4d": 39, "Cu 3d": 6, "N 2p": 6, "the rest": 49}, "shares_of_the_highest_filled_state_percent": {"N 2p": 64, "Cu 3d": 27, "Sr 4d": 5, "the rest": 4}, "shares_of_the_lowest_empty_state_percent": {"Sr 4d": 33, "Cu 3d": 9, "N 2p": 2, "the rest": 56}}, "ground_state": {"method": "r²SCAN", "program": "our DFT code", "energy_above_hull_meV_per_atom": 0, "magnetic_order": "none"}, "notes_on_the_results": {"notes": ["The rest of the states lies in shells that aren't named, such as most elements' outer s, or in no orbital, as between the atoms. At the conduction-band bottom it is so large that the named shells are a poor description. Most metals' empty p shells aren't projected on, so their neighbours' counts and shares take in part of that weight.", "The remaining notes are on the crystal's structure and ground state.", "At its size, the gap in r²SCAN is typically 20 to 40% too narrow, by our tests, and can be under half the real one."]}, "run_times": {"this_property": ["Our DFT code, r²SCAN single point with density of states, 2 runs (28 atoms, 4×4×4 k-mesh, 392-point k-mesh for the density of states): 99 s to 2.7 min each on 16 vCPUs (AMD EPYC).", "Of these, the runs added for the analysis of the shells (methods run: r²SCAN) used 43 vCPU-minutes.", "Of these, the runs added for the analysis of the band edges (methods run: r²SCAN) used 26 vCPU-minutes.", "A calculation may also rest on runs that weren't added for it."]}}